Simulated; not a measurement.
{"formula": "Ni8RhIr2", "space_group": "C2/m", "property": "plasma frequency and Fermi velocity", "method": {"name": "r²SCAN", "program": "The DFT code and BoltzTraP2 26.3.1", "known_error": "In our tests on 28 metals, its plasma frequencies missed the measured ones by 13% in the median and were mostly too high, most of all in the magnets Fe and FeSn, at 1.7 and 2.6 times the measured."}, "notes": ["BoltzTraP2 interpolated the bands from 9898 irreducible k-points. The sums over the Fermi surface are at 300 K, without spin–orbit coupling. The plasma frequency is Drude's, unscreened. All electrons are taken to have one mean free path λ, which isn't calculated. Correlations that make electrons heavier are left out.", "These are the figures of the magnetic order that is given, and can change much with that order.", "The remaining notes are on the crystal's structure and ground state.", "The magnetic orders were compared without spin–orbit coupling, which is strong on Rh, and can change which is lowest.", "r²SCAN can give a metal moments that are too large, or that the real one lacks, and can choose the wrong order."], "structure": {"cell": {"a": 12.987, "b": 3.6, "c": 5.699, "beta": 105.22}, "sites": [["Ni", "4i", 0.0878, 0, 0.4536], ["Ni", "4i", 0.1817, 0, 0.9141], ["Ni", "4i", 0.3652, 0, 0.8187], ["Ni", "4i", 0.4543, 0, 0.2759], ["Rh", "2a", 0, 0, 0], ["Ir", "4i", 0.2752, 0, 0.3602]], "relaxed_in": "r²SCAN", "starting_structure": "a calculated one from the Alexandria database"}, "values": {"plasma_frequency_eV": 4.17, "rms_fermi_velocity_1e5_m_per_s": 2.75, "resistivity_times_mean_free_path_1e-16_ohm_m2": 9.3, "lowest_plasma_frequency_eV": 3.9, "highest_plasma_frequency_eV": 4.33, "resistivity_times_mean_free_path_along_best_axis_1e-16_ohm_m2": 8.07, "resistivity_times_mean_free_path_along_worst_axis_1e-16_ohm_m2": 10.8, "spin_polarisation_of_current_percent": 13}, "ground_state": {"method": "r²SCAN", "program": "dft", "energy_above_hull_meV_per_atom": 22, "magnetic_order": "ferromagnetic"}, "notes_on_the_results": {"notes": ["The plasma frequency is 4.33 eV at 16° from the normal to the bc plane, 4.28 along b and 3.90 at 16° from c, with a root mean square of 4.17.", "The resistivity times λ is 8.07 × 10⁻¹⁶ Ω m² along b, 9.40 at 16° from [101] and 10.8 at 27° from c, with a harmonic mean of 9.30.", "The mean plasma frequency is 3.13 eV for the majority spin and 2.76 eV for the minority spin, which add in squares. In these sums the two spins have 0.20 and 0.83 states per eV and atom, with root-mean-square velocities of 4.67 and 2.02 × 10⁵ m/s. With one relaxation time, the current's spin polarisation is 13%, in favour of the majority spin."]}, "run_times": {"this_property": ["r²SCAN single point with band energies, 49 runs (11 atoms, 800 k-points, spin-polarised): from 28 s (bands at 338 k-points) to 1.9 min (bands at 366 k-points) on 16 vCPUs, summing to 53 min.", "BoltzTraP2, band interpolation and Boltzmann transport, 3 runs (11 atoms, 20 bands): from 13 s (168 irreducible k-points) to 19 s (473 irreducible k-points) on 4 vCPUs (AMD EPYC), summing to 46 s.", "BoltzTraP2, band interpolation and Boltzmann transport, 2 runs (11 atoms, 20 bands): 50 s (3,724 irreducible k-points) and 5.2 min (9,898 irreducible k-points) on 32 vCPUs.", "Together these used 18 vCPU-hours."]}}